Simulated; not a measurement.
{"formula": "Mg3Au4Al", "space_group": "P4/mmm", "property": "optical response and colour of a metal", "method": {"name": "r²SCAN", "program": "dft", "known_error": "In our tests on 21 metals, its reflectance near 633 nm missed the measured one by 4 percentage points in the median, but by 19 to 28 in copper, TiN and AuAl₂, and in an earlier test by 38 in VN."}, "notes": ["The spectrum is that of independent particles, without local fields or spin–orbit coupling. The free electrons' damping isn't calculated, but taken as 0.1 eV. The transitions between bands are smeared by 0.1 eV, and their lifetimes, which would smooth peaks and dips, are left out.", "A reflectance is a flat surface's at normal incidence, and the colour is that of its mirror reflection in daylight. They and ε are means over polarisations. The film is free-standing and has that mean ε, and the sunlight is AM1.5G. The sphere is far smaller than the wavelength, and a value for a range is a mean over photon energy.", "r²SCAN puts the filled d bands of Au too high, so any transitions from them begin too low, in a true metal by some tenths of an eV.", "The lowest plasmon is taken as the first energy at which ε₁ rises through zero with an ε₂ under 2, or under 5 if that zero is sharp. The strongest peak of energy loss can lie far higher. Over 8 eV ε₁ often grazes zero, so the plasmon can be many eV wide, and another zero could have counted. Its energy hasn't been tested against measurement."], "values": {"unscreened_plasma_energy_of_free_electrons_eV": 8.24, "least_unscreened_plasma_energy_over_polarisations_eV": 7.97, "polarisation_of_plasmon_and_onset": "none, as they are those of the mean ε", "lowest_plasmon_eV": 15.05, "interband_onset_eV": null, "reflectance_percent": {"450 nm": 86, "550 nm": 86, "633 nm": 84, "650 nm": 83}, "permittivity_at_633_nm": {"ε1": -32, "ε2": 21}, "interband_ε2": {"0.5 eV": 35, "0.75 eV": 40, "1 eV": 27, "1.25 eV": 30, "1.5 eV": 34, "2 eV": 18, "3 eV": 3.5, "5 eV": 3.0}, "plasmonic_quality_−ε1/ε2_at_633_nm": 1.6, "colour_CIELAB": {"L*": 94, "a*": -1, "b*": 0, "C*": 1}, "sunlight_absorbed_by_an_opaque_piece_percent": 17, "daylight_through_a_10_nm_film_percent": 19, "width_of_hyperbolic_range_eV": 0.0, "absorption_of_a_small_sphere_in_water_um2_per_um3": {"400 to 700 nm": 7.3, "700 to 1350 nm": 2.4}, "mean_interband_ε2_from_800_to_2500_nm": 32}, "structure": {"cell": {"a": 4.542, "c": 6.623}, "sites": [["Mg", "1a", 0, 0, 0], ["Mg", "1b", 0, 0, 0.5], ["Mg", "1c", 0.5, 0.5, 0], ["Au", "4i", 0, 0.5, 0.2606], ["Al", "1d", 0.5, 0.5, 0.5]], "relaxed_in": "r²SCAN", "starting_structure": "a calculated one from the Alexandria database"}, "ground_state": {"method": "r²SCAN", "program": "dft", "energy_above_hull_meV_per_atom": 17, "magnetic_order": "none"}, "notes_on_the_results": {"notes": ["The free electrons' plasma energy is 8.24 eV (8.4 across c and 8.0 along c). The mean ε₁ first rises through zero at 7.62 eV, but with an ε₂ of 2.4 that is too damped to count as a plasmon. With such a loss a zero counts only if its width is under a fifth of its energy, and this one's width is 6.14 eV. The lowest zero that is sharp, or has little loss, is the plasmon at 15.05 eV.", "Up to 8 eV, the mean ε₂ of the transitions between bands has local peaks of 35 at 1.6 eV and 3.2 at 6.0 eV. It is already over 1 at 0.3 eV, the lowest energy that is looked at, so no onset is given. A clear window, in which it stays under 1 just above the plasmon, is looked for only where the plasmon lies under 5 eV.", "Between 0.5 and 5 eV, a small sphere of it in water absorbs with its most prominent peak at 4.10 eV, where its cross-section for each volume is 202 μm² per μm³ and ε is −3.5 + 2.1i. The sphere's plasmon needs ε₁ near −3.5 and a small ε₂."]}, "run_times": {"this_property": ["r²SCAN single point with independent-particle optics (8 atoms, 490 k-points, 41 empty bands, k·p interpolation between the k-points): 5.7 min on 4 vCPUs (AMD EPYC)."]}}